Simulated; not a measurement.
{"formula": "K2CdO2", "space_group": "Pbcn", "property": "point defect", "of": {"defect": "In on Cd's site"}, "method": {"name": "HSE06 supercell at one k-point, with the atoms held where r²SCAN left them after a search in PBEsol, and corrected for its size", "program": "VASP 6.6.1, with our DFT code for the band gap and the permittivities, and pydefect 0.10.1 for the correction"}, "notes": ["Charges from +1 to −1 were calculated, in a supercell of 80 atoms whose images lie 12.3 Å apart. There, at one mean-value k-point, away from Γ, VASP relaxed ten defect structures with PBEsol, and then, with r²SCAN, the best at each charge that the defect held. A relaxation stops, often at its first step in the second functional, once it is predicted to gain under 4 meV more in the first or 8 meV in the second, and that gain is counted. One that runs out of steps may have up to 50 meV left. The size correction (after Kumagai and Oba) uses a static permittivity of 8.4 to 11.5 by axis.", "Only the nearest neighbours are listed, so longer bonds may be left out.", "The remaining notes are on the crystal's structure and ground state.", "The gap of an oxide of Zn, Cd, In or tetravalent Sn in r²SCAN is often half the real one."], "caution": "Some of these results are doubtful; see the notes after them.", "values": {"host_band_gap_eV": 2.73, "stable_charges": [1, 0], "further_charges_may_be_stable": true, "transition_levels": [{"charges": "+1/0", "above_valence_band_eV": null, "below_conduction_band_eV": null}]}, "structure": {"cell": {"a": 9.974, "b": 6.173, "c": 6.196}, "sites": [["K", "8d", 0.1554, 0.102, 0.1087], ["Cd", "4c", 0, 0.5388, 0.25], ["O", "8d", 0.0992, 0.3003, 0.4794]], "relaxed_in": "r²SCAN", "starting_structure": "a measured one from the Crystallography Open Database"}, "ground_state": {"method": "r²SCAN", "program": "our DFT code", "energy_above_hull_meV_per_atom": 0, "magnetic_order": "none"}, "notes_on_the_results": {"notes": ["VASP then ran HSE06 on two of the defect's structures and on the perfect cell, with the atoms held. Those are the states that were stable in r²SCAN or might become so, and the hybrid hasn't tested any other charge. The valence-band top is the perfect cell's highest level, moved by r²SCAN's step from its k-point to the true top, and the gap of 2.7 eV is HSE06's by our DFT code.", "As the Fermi level rises through the gap, the defect's charge goes from +1 to 0. (+1/0) isn't settled: at a charge of 0, the search for a trapped electron found only one that has at most a quarter of its orbital on any one atom, and whose depth this method can't give. It isn't known whether the defect can turn negative.", "Counting from the valence-band top, the study from r²SCAN's energies, in the same gap, has (+1/0) not settled.", "At a charge of +1, it has 4 O at 2.07 to 2.11 Å, where Cd had 4 O at 2.19 to 2.27 Å.", "At a charge of −1 the extra electrons spread widely from each of the search's usual starting structures that settled in PBEsol, whose conduction band lies too low. So four distorted starting structures were relaxed again at a k-point where that band lies 0.61 eV higher. None gave a settled structure with those electrons localised in the gap. A DX centre isn't ruled out.", "These further numbers aren't settled. By HSE06's own states, at +1 and 0, (+1/0) lies 0.12 eV inside the conduction band. The energy of an electron in a wide orbital depends on the cell. At its one k-point, the perfect crystal's lowest empty level lies 0.41 eV above the conduction-band bottom, and the electron gains up to 0.09 eV by exchange with itself.", "HSE06 often makes so wide a gap too narrow, by a few tenths of an eV or, in the widest, by over 2 eV, so levels may lie further from one edge or both than is given, and one just inside the true gap may be missed.", "The remaining notes are on the crystal's structure and ground state.", "Learned potentials relaxed some other structures of this formula and put them higher, and DFT didn't calculate them, so one may still be lower."], "on_the_method": {"known_error": "Twenty donors' levels were 0.13 eV from measured ones on average, but the eight deeper than 0.1 eV were 0.3 off and the worst 1.2."}}, "run_times": {"this_property": ["Our DFT code, r²SCAN single point (20 atoms, 24 k-points): 21 s on 4 vCPUs (Intel Xeon).", "Our DFT code, HSE06 single point (20 atoms, 24 k-points): 69 s on 16 vCPUs (AMD EPYC).", "Our DFT code, r²SCAN single point with band energies (20 atoms, 75 k-points, bands at 4 k-points): 37 s on 4 vCPUs (Intel Xeon).", "Our DFT code, r²SCAN DFPT Γ-point phonons, permittivity and Born charges with their ground state (20 atoms, 36 k-points, further k-points of its own for the field's response): 97 s on 16 vCPUs (AMD EPYC).", "pydefect, finite-size charge corrections, 13 runs: 1 to 2 s each on 4 vCPUs (AMD EPYC), summing to 25 s.", "Its runs, timed or not, include those on the perfect crystal, and the semilocal search for the defect's structures."]}}